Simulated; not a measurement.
{"formula": "PdSi", "space_group": "Pnma", "property": "Bader charges", "method": {"name": "r²SCAN, with Bader's analysis of the density", "program": "our DFT code", "known_error": "In our tests on over 100 crystals, our DFT code's and VASP's mean charges of an element differed by 0.01 e in the median, and by about 0.3 e at most, in perchlorates, where our DFT code's match a calculation with all the electrons."}, "notes": ["A Bader charge is not an oxidation state: in a salt it's usually smaller, and in an alloy it also counts how the atoms share the space.", "Our own script averages the atoms' charges, and gives any maximum of the density on a bond between two like atoms of a non-metal or metalloid to those atoms.", "Electrons between the atoms, as in an electride, count as an atom's unless the density has a maximum there."], "values": {"mean_charges_e": {"Pd": -0.62, "Si": 0.62}, "mean_basin_volumes_Å3": {"Pd": 16.8, "Si": 12.7}}, "structure": {"cell": {"a": 5.582, "b": 3.45, "c": 6.132}, "sites": [["Pd", "4c", 0.0029, 0.25, 0.1912], ["Si", "4c", 0.1761, 0.25, 0.5723]], "relaxed_in": "r²SCAN", "starting_structure": "a measured one from the Crystallography Open Database"}, "ground_state": {"method": "r²SCAN", "program": "our DFT code", "energy_above_hull_meV_per_atom": 2, "magnetic_order": "none"}, "run_times": {"this_property": ["Our DFT code, r²SCAN single point with Bader charges (8 atoms, 672 k-points): 25 s on 4 vCPUs (AMD EPYC)."]}}